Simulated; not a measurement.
{"formula": "InGa3Al", "space_group": "C2/m", "property": "orbital make-up of the electronic states", "method": {"name": "r²SCAN, with Löwdin's projections of the states", "program": "our DFT code", "known_error": "In our tests on 61 crystals, our DFT code and VASP agreed within 0.05 eV on a centre and 1 point on a share nine times in ten, but another choice of orbitals often changes a share by 10 to 60% of itself, and typically moves a centre by 0.1 eV, or by 0.3 for an early metal's d and 0.7 for a metal's p."}, "notes": ["Our DFT code projects the states on free atoms' orbitals, made orthogonal by Löwdin's method, and our own script averages over energy, so counts and shares are approximate.", "A shell's centre is the mean energy of the middle 80% of its filled states, over all its element's atoms, and its marks are the means around their 10% and 90% points. Its count includes its share of the bonds, so a formally empty shell has one too.", "Energies are from the Fermi level, and states are counted down to −17 eV. A shell may have gaps between its marks, so its centre is a mean and needn't be a level. Weight in a distant band can pull a mark far out, and the centre too.", "Densities of states are of both spins, and are converged to about 5%, except beside narrow peaks and in dips. Those at the Fermi level are averaged over about 0.1 eV, so beside a steep edge they take in its tail.", "The rest of the states lies in shells that aren't named, such as most elements' outer s, or in no orbital, as between the atoms.", "These states are calculated without spin–orbit coupling, which would split In 5p."], "caution": "The crystal's structure or ground state is in some doubt; see the notes after the results.", "values": {"filled_shells": {"In 5s": {"electrons_per_atom": 1.3, "centre_eV": -4.28, "lower_mark_eV": -7.9, "upper_mark_eV": -1.0}, "In 5p": {"electrons_per_atom": 1.4, "centre_eV": -3.65, "lower_mark_eV": -8.9, "upper_mark_eV": -0.6}, "Ga 4s": {"electrons_per_atom": 1.1, "centre_eV": -5.9, "lower_mark_eV": -10.1, "upper_mark_eV": -1.5}, "Ga 4p": {"electrons_per_atom": 2.0, "centre_eV": -3.89, "lower_mark_eV": -8.7, "upper_mark_eV": -0.7}, "Al 3p": {"electrons_per_atom": 2.0, "centre_eV": -4.2, "lower_mark_eV": -8.8, "upper_mark_eV": -0.8}}, "states_at_the_fermi_level_per_eV_per_atom": 0.31, "mean_states_per_eV_per_atom_in_ranges_from_the_fermi_level": {"−1.5 to 0 eV": 0.38, "−0.3 to 0 eV": 0.32, "0 to 0.3 eV": 0.34, "0 to 1.5 eV": 0.39}, "shares_at_the_fermi_level_percent": {"Ga 4p": 40, "Ga 4s": 17, "In 5p": 17, "Al 3p": 13, "In 5s": 6, "the rest": 7}, "states_at_the_fermi_level_per_eV_per_atom_of_its_element": {"In 5s": 0.1, "In 5p": 0.26, "Ga 4s": 0.087, "Ga 4p": 0.21, "Al 3p": 0.2}}, "structure": {"cell": {"a": 11.336, "b": 5.872, "c": 6.338, "beta": 107.78}, "sites": [["In", "4i", 0.141, 0, 0.0475], ["Ga", "4i", 0.5734, 0, 0.7901], ["Ga", "8j", 0.1235, 0.2195, 0.5068], ["Al", "4i", 0.3293, 0, -0.213]], "relaxed_in": "r²SCAN", "starting_structure": "a calculated one from the Alexandria database"}, "ground_state": {"method": "r²SCAN", "program": "our DFT code", "energy_above_hull_meV_per_atom": 90, "magnetic_order": "none"}, "notes_on_the_results": {"notes": ["Within 1.5 eV of the Fermi level the density of states, per eV and atom and averaged over about 0.1 eV, is highest (0.43) at +1.25 eV. Within 1.5 eV of the Fermi level it is lowest (0.31) at −0.10 eV.", "The remaining notes are on the crystal's structure and ground state.", "The crystal's relaxation moved far from the starting structure."]}, "run_times": {"this_property": ["Our DFT code, r²SCAN single point with density of states (10 atoms, 294 k-points, 1,859-point k-mesh for the density of states): 61 s on 16 vCPUs (Intel Xeon)."]}}